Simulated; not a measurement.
{"formula": "Zr2Be2Al", "space_group": "P4/mbm", "property": "relaxed structure and formation energy", "method": {"name": "r²SCAN", "program": "dft", "known_error": "On alloys and other crystals with few anions or none in our tests, it missed measured formation enthalpies by 0.05 eV per atom and volumes by 1.5% on average. Its competing phases and elements may have used any of our builds. Put on one zero, their energies agreed within 0.13 meV per atom in nine of ten, but about one magnetic run in fifty ended in another state."}, "notes": ["A learned potential took the relaxation's first steps, and DFT finished it. No distortion of lower symmetry was looked for, except any that an order of spins or orbitals brings, so the crystal may be unstable against one.", "The hull is built from a list of measured and predicted phases of these elements, in the same method. Most of those were relaxed by a learned potential and then loosely by DFT, which in a few left the potential's cell as it was.", "In our tests the cohesive energies of 22 transition metals missed by 0.4 eV per atom on average, and a compound carries its elements' errors in proportion.", "The states at the Fermi level are averaged over about 0.1 eV.", "The formation energy is relative to ω-Zr (lower in r²SCAN than its usual form), hcp Be and fcc Al.", "Our list of phases has no other structure of this formula, so none was compared."], "values": {"formation_energy_eV_per_atom": -0.369, "energy_above_hull_meV_per_atom": 0, "cohesive_energy_eV_per_atom": 4.88, "band_gap_eV": 0.0, "states_at_fermi_level_per_eV_per_atom": 0.53, "unenhanced_sommerfeld_coefficient_mJ_per_K2_per_mol_of_atoms": 1.24, "density_g_per_cm3": 4.77, "volume_Å3_per_atom": 15.83, "magnetic_order": "none", "dimensions_of_bonding": 3, "is_polar": false, "nearest_neighbours_Å": {"Be–Be": 2.2, "Be–Al": 2.53, "Zr–Be": 2.7}, "neighbours": {"Zr": "6 Be (2 at 2.70 and 4 at 2.71 Å), 4 Al at 3.06 Å and 5 Zr (1 at 3.08 and 4 at 3.35 Å)", "Be": "1 Be at 2.20 Å, 2 Al at 2.53 Å and 6 Zr (2 at 2.70 and 4 at 2.71 Å)", "Al": "4 Be at 2.53 Å and 8 Zr at 3.06 Å [cuboctahedron]"}, "shortest_distances_of_other_pairs_Å": {"Al–Al": 3.89}, "lowest_mixture_of_other_formulas": [{"formula": "ZrBe5", "space_group": "P6/mmm", "share_of_atoms": 0.48, "formation_energy_eV_per_atom": -0.262, "structure_is_from": "the Materials Project"}, {"formula": "Zr4Al3", "space_group": "P6/mmm", "share_of_atoms": 0.392, "formation_energy_eV_per_atom": -0.512, "structure_is_from": "the Materials Project"}, {"formula": "Zr3Al", "space_group": "Pm-3m", "share_of_atoms": 0.128, "formation_energy_eV_per_atom": -0.309, "structure_is_from": "the Materials Project"}], "energy_above_that_mixture_meV_per_atom": -3}, "structure": {"cell": {"a": 6.378, "c": 3.892}, "sites": [["Zr", "4g", 0.1705, 0.6705, 0], ["Be", "4h", 0.3781, 0.8781, 0.5], ["Al", "2b", 0, 0, 0.5]], "relaxed_in": "r²SCAN", "before_relaxation": {"source": "a calculated one from the Alexandria database", "space_group": "P4/mbm", "cell": {"a": 6.394, "c": 3.885}, "sites": [["Zr", "4g", 0.1708, 0.6708, 0], ["Be", "4h", 0.3785, 0.8785, 0.5], ["Al", "2b", 0, 0, 0.5]]}}, "notes_on_the_results": {"notes": ["The relaxed crystal is itself among the listed phases, one from Alexandria.", "No lower state came from starting with parallel or opposed spins."]}, "run_times": {"relaxation_and_ground_state": ["The learned potential PET-MAD, first guess at the structure, which DFT may not use (10 atoms): 7 s on 4 vCPUs (AMD EPYC).", "r²SCAN single point, 10 runs: from 4 s (10 atoms, 54 k-points, spin-polarised) to 12 s (10 atoms, 192 k-points, spin-polarised, light settings) on 4 vCPUs (AMD EPYC), summing to 71 s.", "r²SCAN single point (20 atoms, 96 k-points, spin-polarised, light settings): 10 s on 16 vCPUs (Intel Xeon).", "r²SCAN relaxation (10 atoms, 224 k-points, 6 steps): 9 s on 4 vCPUs (AMD EPYC).", "r²SCAN single point with band energies (10 atoms, 252 k-points, bands at 140 k-points): 7 s on 16 vCPUs (Intel Xeon).", "Together these used 10 vCPU-minutes."]}}